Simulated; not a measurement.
{"property": "core-level binding energies and their shifts (XPS)", "surface": "β-Si₃N₄(0001) with 6.0 NH₂ and 6.0 NH per nm²", "species": "What this step leaves on the surface.", "step": "Ligand's substitution by a radical, on β-Si₃N₄(0001) with 6.0 NH₂ and 6.0 NH per nm²: first SiH₂(NEt₂)₂ binds at N–H and loses NEt₂ as HNEt₂; and in this step the radical NH₂ replaces the grafted group's H, which leaves as a radical", "equation": "N–SiH₂(NEt₂)* + NH₂ → N–SiH(NH₂)(NEt₂)* + H", "notation": "A star marks what is bound to the surface. The atoms before a grafted atom count the surface's hydrogens that its ligands have taken, and it may be bonded to more. NEt₂ is diethylamido.", "molecules": ["SiH₂(NEt₂)₂, bis(diethylamino)silane (BDEAS)", "NH₂, amino radical"], "structure_from": "r²SCAN+rVV10 in our DFT code relaxed it, after a search with a learned potential. In that functional the step's energy is -0.69 eV, where a negative one is downhill. That doesn't show that the step occurs, and the product may have lower forms.", "series": ["Core levels after a step on β-Si₃N₄(0001) with 6.0 NH₂ and 6.0 NH per nm²: first SiH₂(NEt₂)₂ binds at N–H and loses NEt₂ as HNEt₂; and in this step the radical NH₂ replaces the grafted group's L, which leaves as a radical, changing which ligand L reacts", "Core levels after a step on β-Si₃N₄(0001) with 6.0 NH₂ and 6.0 NH per nm²: first SiH₂(NEt₂)₂ binds at N–H and loses NEt₂ as HNEt₂; and in this step the radical R replaces the grafted group's H, which leaves as a radical, changing the radical R"], "slab": "The slab was cut from the bulk crystal, with five atomic planes. Its lowest layers are held at the bulk's places, and their cut bonds are capped with H. Its top was annealed with the learned potential PET-MAD-S 1.6, and r²SCAN+rVV10 then chose among several forms. Here its cell has 46 Si, 71 N, 57 H and 4 C in all, on 1.50 nm², which makes 0.67 of the added species per nm². The crystal's own narrow channels run straight through the slab, to its held back.", "definition": "A binding energy is the energy that takes one electron out of that atom's core shell, with the other electrons relaxed and the nuclei held, as in the main line of an X-ray photoelectron spectrum (XPS). It counts from the clean face's vacuum level, with the substrate's own lines held where they are on the clean face, as spectra are aligned in practice. A measured spectrum counts from the sample's Fermi level, and so lies several eV lower, so it's the distances between the lines here, the substrate's included, that compare with one. A shift is this line less the other, so that a positive one is a higher binding energy. Its initial-state part is the change in the depth of the shell's Kohn–Sham level without a hole, and its final-state part is the rest, which is negative where the hole is better screened. Satellites, multiplets and vibrations are left out.", "method": "Plane-wave PAW DFT in VASP 6.6.1, in r²SCAN, HSE06 and PBEsol, all on that one structure, with a cutoff of 450 eV, real-space projectors, Gaussian smearing of 0.05 eV, the Γ point, and the Coulomb kernel cut off across the vacuum. The PAW files are Si_GW, N_GW, H and C. Each energy is the difference of two self-consistent total energies, with and without the hole (ΔSCF). The hole is spherical and has no spin, and the rest of the core is frozen. The runs have no spin. The electron leaves the slab. Our own classical correction turns the thin slab, with a hole in every cell, into a thick solid with one hole. It treats the hole as a charge in a layered dielectric (after Komsa and Pasquarello, Phys. Rev. Lett. 110, 095505, 2013), whose permittivity is the slab's own answer to a field in r²SCAN. With a hole the bands' fillings are held, with few or no empty bands, so VASP's warnings of too few bands and of their order are expected. The energy is minimised until a step gains under 3 meV, or for at most 16 steps (twice, if those still gain over 30), in PBEsol from the ground state's orbitals, and then in each other functional from the last one's. That aims at the state which grows out of the ground state, though where the hole pulls an empty level down, electrons can drift into it. Charges are Bader's, from critic2, and count the hole's own. They're only a rough guide to a shift, since a hole makes its atom's basin swell, and the border between two atoms of one element moves easily. So a species' gain of Bader electrons overstates what the hole draws from the slab, most of all where its atom is bonded to the surface. A bond here is a distance within about 0.4 Å of the sum of two covalent radii. For H that is 0.3 Å, so a line's fragment may be named without an H that bridges to the surface.", "scale": "The calculation gives only differences, so each functional is made to match one measured line of each element, which no shift depends on: Si 2p3/2 at 107.1 eV in SiH4 gas (our estimate from the 107.3 eV that Ozaki et al., 2016 give for Si 2p, which we take for the doublet's centre); N 1s at 405.52 eV in NH3 gas (as given by Jana and Herbert, 2023); C 1s at 290.84 eV in CH4 gas (as given by Wang and Chong, 2025).", "known_errors": "Our lab check was on OH, water and small molecules on oxides, half of them on TiO₂. r²SCAN missed 14 measured shifts between two lines of one element in one sample by 0.30 eV on average, or 11% of their mean size (HSE06 by 0.31 eV and PBEsol by 0.29 eV), and by 1.1 at most, and had the right sign in 14 of the 14 of 0.2 eV or more. It missed 4 distances between lines of unlike elements by 0.34 eV on average, or 0.16% (HSE06 by 0.26 eV and PBEsol by 0.53 eV), and by 0.5 at most. That met our own marks. It had no case like this one, with such a species on this sort of substrate, so these values' errors may be larger. On the molecules by which we chose the PAW files, r²SCAN's shifts differed on average from those of all-electron PySCF, whose whole core relaxes, by 0.18 eV for Si (7%; 6 molecules; 0.11 eV in the final-state part alone), 0.04 eV for N (1%; 8 molecules; 0.02 eV in the final-state part alone) and 0.05 eV for C (1%; 10 molecules; 0.03 eV in the final-state part alone). In tests on a few insulators and semiconductors, a line moved by 0.03 eV on average and 0.16 at most with the holes twice as far apart, at the same coverage (21 holes, in PBEsol); by 0.03 eV on average and 0.10 at most with a thicker slab (9 holes, in PBEsol); by 0.01 eV on average and 0.08 at most with a finer k-mesh (15 holes, in PBEsol); by 0.03 eV on average and 0.13 at most with a cutoff of 600 eV and exact projectors (9 holes, in r²SCAN). Between our thin slabs of one compound, the distance of the substrate's own lines from each other varies by up to about 0.4 eV (0.7 in SrTiO₃). No shift of a surface species from a free molecule was checked against measurements, and such a one also has the error of the face's vacuum level. The lines are for this coverage, and include the field of the species in the other cells. In three PBEsol tests outside metals, a quarter of the coverage moved a line by 0.14 to 0.37 eV, or 14 to 27% of the species' change to the vacuum level. A line also depends on its structure: bonds 0.02 Å shorter moved one molecule's Hf 4f by 0.22 eV.", "substrate": {"about": "Its own lines are of a hole on one atom near the clean slab's middle, which is only 4 Å under its outermost atoms, moved by their initial-state shifts to the mean of that element's atoms there.", "binding_energy_eV": {"Si 2p3/2": {"r²SCAN": 104.67, "HSE06": 104.68, "PBEsol": 104.55}, "N 1s": {"r²SCAN": 400.42, "HSE06": 400.44, "PBEsol": 400.55}}, "standard_deviation_of_those_atoms'_levels_in_r²SCAN_eV": {"Si": 0.05, "N": 0.1}, "electronic_permittivity_in_the_slab's_middle_in_r²SCAN": 4.1, "change_of_the_vacuum_level_from_the_clean_face's_in_r²SCAN_eV": 0.05}, "lines": [{"line": "Si 2p3/2", "atom": "Si1", "which_is": "Si in C4H13N2Si, bonded to H and 2 N, and to N of the surface", "atoms_like_it_with_itself": 1, "bond_lengths_ang": {"H": [1.49], "N": [1.72, 1.73], "surface N": [1.7]}, "height_over_the_clean_face's_outermost_heavy_atom_ang": 1.5, "binding_energy_eV": {"r²SCAN": 105.11, "HSE06": 105.13, "PBEsol": 105.0}, "shifts": [{"from": "the substrate's own line", "eV": {"r²SCAN": 0.44, "HSE06": 0.45, "PBEsol": 0.45}, "initial-state_part_in_r²SCAN_eV": -0.05, "final-state_part_in_r²SCAN_eV": 0.49}, {"from": "free SiH2(NEt2)2's Si bonded to 2 H and 2 N", "eV": {"r²SCAN": -1.01, "HSE06": -1.03, "PBEsol": -1.06}, "initial-state_part_in_r²SCAN_eV": -0.16, "final-state_part_in_r²SCAN_eV": -0.85}], "in_r²SCAN": {"bader_charge_without_and_with_the_hole_e": [2.99, 2.78], "species'_gain_of_bader_electrons_with_the_hole": 0.31, "correction_for_the_hole's_images_already_included_eV": 2.38}}, {"line": "N 1s", "atom": "N2", "which_is": "N in C4H13N2Si, bonded to 2 H and Si", "atoms_like_it_with_itself": 1, "bond_lengths_ang": {"H": [1.01, 1.01], "Si": [1.73]}, "height_over_the_clean_face's_outermost_heavy_atom_ang": 2.3, "binding_energy_eV": {"r²SCAN": 402.7, "HSE06": 402.72, "PBEsol": 402.68}, "shifts": [{"from": "the substrate's own line", "eV": {"r²SCAN": 2.28, "HSE06": 2.28, "PBEsol": 2.13}, "initial-state_part_in_r²SCAN_eV": 1.04, "final-state_part_in_r²SCAN_eV": 1.24}, {"from": "free NH3's N bonded to 3 H", "eV": {"r²SCAN": -2.82, "HSE06": -2.8, "PBEsol": -2.84}, "initial-state_part_in_r²SCAN_eV": -0.68, "final-state_part_in_r²SCAN_eV": -2.14}], "in_r²SCAN": {"bader_charge_without_and_with_the_hole_e": [-1.63, -1.39], "species'_gain_of_bader_electrons_with_the_hole": 0.12, "correction_for_the_hole's_images_already_included_eV": 2.43}}, {"line": "C 1s", "atom": "C3", "which_is": "C in C4H13N2Si, bonded to 2 H, N and C", "atoms_like_it_with_itself": 2, "bond_lengths_ang": {"H": [1.09, 1.1], "N": [1.46], "C": [1.53]}, "height_over_the_clean_face's_outermost_heavy_atom_ang": 2.6, "binding_energy_eV": {"r²SCAN": 289.95, "HSE06": 289.97, "PBEsol": 289.93}, "shifts": [{"from": "free SiH2(NEt2)2's C bonded to 2 H, N and C", "eV": {"r²SCAN": -1.22, "HSE06": -1.23, "PBEsol": -1.25}, "initial-state_part_in_r²SCAN_eV": -0.35, "final-state_part_in_r²SCAN_eV": -0.87}], "in_r²SCAN": {"bader_charge_without_and_with_the_hole_e": [0.41, -0.74], "species'_gain_of_bader_electrons_with_the_hole": 0.08, "range_of_the_like_atoms'_initial-state_shifts_from_this_one_eV": [0.0, 0.19], "correction_for_the_hole's_images_already_included_eV": 2.52}}, {"line": "N 1s", "atom": "N4", "which_is": "N in C4H13N2Si, bonded to 2 C and Si", "atoms_like_it_with_itself": 1, "bond_lengths_ang": {"C": [1.46, 1.46], "Si": [1.72]}, "height_over_the_clean_face's_outermost_heavy_atom_ang": 2.5, "binding_energy_eV": {"r²SCAN": 402.5, "HSE06": 402.52, "PBEsol": 402.63}, "shifts": [{"from": "the substrate's own line", "eV": {"r²SCAN": 2.08, "HSE06": 2.09, "PBEsol": 2.07}, "initial-state_part_in_r²SCAN_eV": 1.36, "final-state_part_in_r²SCAN_eV": 0.72}, {"from": "free SiH2(NEt2)2's N bonded to 2 C and Si", "eV": {"r²SCAN": -1.04, "HSE06": -1.05, "PBEsol": -1.08}, "initial-state_part_in_r²SCAN_eV": -0.27, "final-state_part_in_r²SCAN_eV": -0.77}], "in_r²SCAN": {"bader_charge_without_and_with_the_hole_e": [-1.55, -1.34], "species'_gain_of_bader_electrons_with_the_hole": 0.11, "correction_for_the_hole's_images_already_included_eV": 2.51}}, {"line": "C 1s", "atom": "C5", "which_is": "C in C4H13N2Si, bonded to 3 H and C", "atoms_like_it_with_itself": 2, "bond_lengths_ang": {"H": [1.09, 1.09, 1.09], "C": [1.53]}, "height_over_the_clean_face's_outermost_heavy_atom_ang": 3.7, "binding_energy_eV": {"r²SCAN": 289.25, "HSE06": 289.25, "PBEsol": 289.23}, "shifts": [{"from": "free SiH2(NEt2)2's C bonded to 3 H and C", "eV": {"r²SCAN": -0.96, "HSE06": -0.96, "PBEsol": -0.99}, "initial-state_part_in_r²SCAN_eV": -0.28, "final-state_part_in_r²SCAN_eV": -0.68}], "in_r²SCAN": {"bader_charge_without_and_with_the_hole_e": [-0.01, -1.11], "species'_gain_of_bader_electrons_with_the_hole": 0.06, "range_of_the_like_atoms'_initial-state_shifts_from_this_one_eV": [0.0, 0.14], "correction_for_the_hole's_images_already_included_eV": 2.63}}, {"line": "N 1s", "atom": "N6", "which_is": "surface N bonded to H and Si, and to Si of the species", "atoms_like_it_with_itself": 1, "bond_lengths_ang": {"H": [1.02], "Si": [1.72], "species Si": [1.7]}, "hydrogen_bonds": ["donated to N, 2.05 Å from the H"], "height_over_the_clean_face's_outermost_heavy_atom_ang": 0.0, "binding_energy_eV": {"r²SCAN": 401.28, "HSE06": 401.3, "PBEsol": 401.36}, "shifts": [{"from": "the substrate's own line", "eV": {"r²SCAN": 0.86, "HSE06": 0.86, "PBEsol": 0.81}, "initial-state_part_in_r²SCAN_eV": 0.4, "final-state_part_in_r²SCAN_eV": 0.46}], "in_r²SCAN": {"bader_charge_without_and_with_the_hole_e": [-2.01, -1.59], "correction_for_the_hole's_images_already_included_eV": 2.19}}], "agreement_of_the_functionals": {"shifts_whose_sign_they_agree_on": 9, "shifts_whose_sign_they_disagree_on": 0, "their_mean_span": "0.05 eV, or 3% of the shifts' mean size"}, "clean_face's_top_atoms'_binding_energies_in_r²SCAN_eV": ["N bonded to 2 H and Si, 0.0 Å deep: 402.16", "Si bonded to 4 N, 1.4 Å deep: 104.83", "N bonded to H and 2 Si, 1.5 Å deep: 400.95", "N bonded to 3 Si, 1.2 Å deep: 400.59", "Si bonded to 4 N, 2.9 Å deep: 104.71", "N bonded to 3 Si, 2.9 Å deep: 400.64"], "structure": {"about": "In Å, with z along the outward normal. The atoms with lines are numbered, and the rest of the species and the slab's nearest atoms follow.", "cell_ang": [[13.158, 0.0, 0.0], [-6.579, 11.395, 0.0], [0.0, 0.0, 24.0]], "atoms": ["Si1 0.00 0.00 0.00", "N2 0.19 -1.56 0.73", "C3 -2.42 0.86 1.03", "N4 -0.98 1.06 0.94", "C5 -2.85 -0.14 2.11", "N6 -0.62 -0.37 -1.54", "H 1.29 0.75 -0.08", "C -0.67 3.40 1.75", "C -0.39 1.92 1.96", "H -0.26 3.75 0.80", "H -1.75 3.61 1.75", "H -0.23 4.00 2.55", "H 0.69 1.76 1.95", "H -0.74 1.62 2.96", "H -2.92 1.82 1.20", "H -2.77 0.51 0.06", "H -2.51 0.17 3.10", "H -2.43 -1.13 1.90", "H -3.94 -0.23 2.14", "H 0.73 -2.24 0.22", "H 0.43 -1.60 1.71", "H -0.86 -1.35 -1.66", "Si -1.05 0.52 -2.95", "H -3.83 -0.38 -1.45", "H 1.36 2.87 -0.70", "H 1.65 0.13 -2.33", "H -1.95 3.02 -0.72", "H -3.09 1.41 -2.36", "H 3.50 0.37 -1.37", "H 0.37 -2.86 -2.38", "H 1.35 -4.76 -0.69", "N -0.39 2.10 -2.79", "N -2.75 0.73 -3.04", "N -4.82 -0.57 -1.55", "N -0.40 -2.78 -3.04", "N -0.64 -0.32 -4.41", "N 1.74 -4.36 -1.53", "H -5.21 -0.92 -0.69", "N 1.75 3.25 -1.55", "N 1.99 0.77 -3.04", "N -2.43 3.36 -1.54", "H 2.73 -4.19 -1.41", "Si 1.31 2.34 -2.95", "Si 0.08 -1.89 -4.42", "H 0.33 4.78 -2.35"]}, "run_times": ["the ground state of a slab in VASP, in PBEsol and then r²SCAN and then HSE06, with its answer to a field (178 atoms): 2,145 s on 16 vCPUs (AMD EPYC).", "a core hole of a slab in VASP, in PBEsol and then r²SCAN and then HSE06, 6 runs (178 atoms): 857 to 1,106 s each on 16 vCPUs (AMD EPYC, Intel Xeon)."]}